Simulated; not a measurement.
{"formula": "SrLaGe3", "space_group": "Cmcm", "property": "optical response and colour of a metal", "method": {"name": "r²SCAN", "program": "dft", "known_error": "In our tests on 21 metals, its reflectance near 633 nm missed the measured one by 4 percentage points in the median, but by 19 to 28 in copper, TiN and AuAl₂, and in an earlier test by 38 in VN."}, "notes": ["The spectrum is that of independent particles, without local fields or spin–orbit coupling. The free electrons' damping isn't calculated, but taken as 0.1 eV. The transitions between bands are smeared by 0.1 eV, and their lifetimes, which would smooth peaks and dips, are left out.", "A reflectance is a flat surface's at normal incidence, and the colour is that of its mirror reflection in daylight. They and ε are means over polarisations. The film is free-standing and has that mean ε, and the sunlight is AM1.5G. The sphere is far smaller than the wavelength, and a value for a range is a mean over photon energy. The dip is the lowest clear local minimum from 390 to 750 nm, and its place is only rough.", "r²SCAN misplaces the f levels of La, so the transitions from or to them are unreliable.", "The lowest plasmon is taken as the first energy at which ε₁ rises through zero with an ε₂ under 2, or under 5 if that zero is sharp. The strongest peak of energy loss can lie far higher. Over 8 eV ε₁ often grazes zero, so the plasmon can be many eV wide, and another zero could have counted. Its energy hasn't been tested against measurement."], "values": {"unscreened_plasma_energy_of_free_electrons_eV": 3.02, "least_unscreened_plasma_energy_over_polarisations_eV": 2.18, "polarisation_of_plasmon_and_onset": "along c", "lowest_plasmon_eV": 13.14, "interband_onset_eV": null, "reflectance_percent": {"450 nm": 44, "550 nm": 39, "633 nm": 47, "650 nm": 50}, "permittivity_at_633_nm": {"ε1": -2.4, "ε2": 11}, "dip_in_reflectance": {"wavelength_nm": 540, "reflectance_percent": 39}, "interband_ε2": {"0.5 eV": 43, "0.75 eV": 35, "1 eV": 35, "1.25 eV": 31, "1.5 eV": 22, "2 eV": 11, "3 eV": 15, "5 eV": 7.1}, "plasmonic_quality_−ε1/ε2_at_633_nm": 0.21, "colour_CIELAB": {"L*": 70, "a*": 6, "b*": -3, "C*": 7}, "sunlight_absorbed_by_an_opaque_piece_percent": 47, "daylight_through_a_10_nm_film_percent": 38, "width_of_hyperbolic_range_eV": 0.0, "absorption_of_a_small_sphere_in_water_um2_per_um3": {"400 to 700 nm": 16, "700 to 1350 nm": 6.8}, "mean_interband_ε2_from_800_to_2500_nm": 32}, "structure": {"cell": {"a": 4.543, "b": 27.383, "c": 4.173}, "sites": [["Sr", "4c", 0, 0.202, 0.25], ["La", "4c", 0, 0.9291, 0.25], ["Ge", "4c", 0, 0.3255, 0.25], ["Ge", "4c", 0, 0.5253, 0.25], ["Ge", "4c", 0, 0.6193, 0.25]], "relaxed_in": "r²SCAN", "starting_structure": "a calculated one from the Alexandria database"}, "ground_state": {"method": "r²SCAN", "program": "dft", "energy_above_hull_meV_per_atom": 77, "magnetic_order": "none"}, "notes_on_the_results": {"notes": ["The free electrons' plasma energy is 3.02 eV (2.7 along a, 2.2 along b and 3.9 along c). The plasmon is given for light polarised along c, where the crystal conducts best. That polarisation's ε₁ first rises through zero at 2.10 eV, but with an ε₂ of 8.9 that is too damped to count as a plasmon. The lowest zero that is sharp, or has little loss, is the plasmon at 13.14 eV.", "Up to 8 eV, the mean ε₂ of the transitions between bands has a local peak of 15 at 2.9 eV. For light polarised along c, the ε₂ of the transitions between bands is already over 1 at 0.3 eV, the lowest energy that is looked at, so no onset is given. A clear window, in which it stays under 1 just above the plasmon, is looked for only where the plasmon lies under 5 eV.", "At 633 nm, by axis, ε is 3.1 + 6.7i along a, −5.6 + 18i along b and −4.7 + 9.8i along c. Depending on the polarisation, it reflects 29% along a, 59% along b and 54% along c, a contrast of 29 points by the unrounded values.", "Between 0.5 and 5 eV, a small sphere of it in water absorbs with its most prominent peak at 2.04 eV, where its cross-section for each volume is 17 μm² per μm³ and ε is −1.8 + 8.8i for the polarisation that absorbs most. By 5 eV that cross-section has risen further, to 72. The sphere's plasmon needs ε₁ near −3.5 and a small ε₂.", "From 2.89 eV to 4.15 eV, ε₁ is negative for one polarisation and positive for another, and that is the widest of several such stretches. But to count as hyperbolic it has to be larger in size than ε₂ in both, and no such range is 0.05 eV wide. Within that stretch it comes nearest at 3.65 eV, where ε is 4.3 + 9.6i along a, −4.7 + 10i along b and −3.9 + 13i along c."]}, "run_times": {"this_property": ["r²SCAN single point with independent-particle optics (10 atoms, 240 k-points, 171 bands, k·p interpolation between the k-points): 2.9 min on 4 vCPUs (AMD EPYC)."]}}